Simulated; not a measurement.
{"series": "Atoms on a site of Mo, beside Cl on a site of S, in monolayer MoS₂", "what_changes": "what is put in", "about": "These values are gathered from the members' own records, and the series may have further members that aren't given here. A pair of members is compared in the methods that have both. The methods disagree on it if two put it in opposite orders, each by more than any stated margin, and it's otherwise too close to tell if one is within that margin. Signs are counted likewise. A percentage is null where the mean size is within the margin. Agreement between methods doesn't show that they're right.", "quantities": [{"quantity": "the neutral defect's formation energy, with every element from its own phase, in eV", "methods_and_checks": ["Plane-wave DFT, of single defects or pairs in free-standing monolayers, in cells of 72 to 252 sites at Γ, with no spin–orbit coupling. Each charge's lowest shape and spin was searched for, and charged cells are corrected to a lone defect. HSE06, r²SCAN+rVV10 and rev-vdW-DF2 are relaxed on their own lattices. The screened hybrid, whose exact exchange follows the sheet's screening, is a single point on HSE06's structure. X_Y is X on a site of Y, v a vacancy, ad an adatom and i an interstitial. The levels missed their lab check, by about 15% of the gap against 12 that were measured on substrates, and ordered those no better than chance. HSE06's type of doping was right in 24 of 26 cases. No formation energy was checked against a measurement."], "members": [{"member": "V_Mo–Cl_S", "note": "Its reservoir is a metal that HSE06 suits poorly.", "HSE06": -0.2, "r²SCAN+rVV10": -0.48, "rev-vdW-DF2": -0.31}, {"member": "Nb_Mo–Cl_S", "HSE06": -0.9, "r²SCAN+rVV10": -1.13, "rev-vdW-DF2": -0.88}, {"member": "Re_Mo–Cl_S", "note": "Its reservoir is a metal that HSE06 suits poorly.", "HSE06": 2.64, "r²SCAN+rVV10": 2.44, "rev-vdW-DF2": 2.42}], "agreement": {"margin": 0.1, "all methods": {"on_each_member's_sign": {"agree": 3, "disagree": 0}, "on_each_pair's_order": {"agree": 3, "disagree": 0}}, "r²SCAN+rVV10 against HSE06": {"on_each_member's_sign": {"agree": 3, "disagree": 0}, "on_each_pair's_order": {"agree": 3, "disagree": 0}, "mean_difference": -0.237, "mean_absolute_difference_as_percent_of_the_mean_size": 19.0, "mean_absolute_difference_in_changes_between_members_as_percent_of_their_mean_size": 2.3}, "rev-vdW-DF2 against HSE06": {"on_each_member's_sign": {"agree": 3, "disagree": 0}, "on_each_pair's_order": {"agree": 3, "disagree": 0}, "mean_difference": -0.103, "mean_absolute_difference_as_percent_of_the_mean_size": 9.4, "mean_absolute_difference_in_changes_between_members_as_percent_of_their_mean_size": 6.8}}}, {"quantity": "the (+1/0) level, in eV above the middle of each method's own gap", "methods_and_checks": ["Plane-wave DFT, of single defects or pairs in free-standing monolayers, in cells of 72 to 252 sites at Γ, with no spin–orbit coupling. Each charge's lowest shape and spin was searched for, and charged cells are corrected to a lone defect. HSE06, r²SCAN+rVV10 and rev-vdW-DF2 are relaxed on their own lattices. The screened hybrid, whose exact exchange follows the sheet's screening, is a single point on HSE06's structure. X_Y is X on a site of Y, v a vacancy, ad an adatom and i an interstitial. The levels missed their lab check, by about 15% of the gap against 12 that were measured on substrates, and ordered those no better than chance. HSE06's type of doping was right in 24 of 26 cases. No formation energy was checked against a measurement."], "members": [{"member": "V_Mo–Cl_S", "note": "HSE06's gap is 2.22 eV.", "HSE06": -1.22, "screened hybrid": -1.21, "r²SCAN+rVV10": -1.14, "rev-vdW-DF2": -1.16}, {"member": "Nb_Mo–Cl_S", "note": "HSE06's gap is 2.22 eV.", "HSE06": -1.32, "screened hybrid": -1.28}, {"member": "Re_Mo–Cl_S", "note": "HSE06's gap is 2.22 eV.", "HSE06": -0.06, "screened hybrid": -0.02, "r²SCAN+rVV10": -0.05, "rev-vdW-DF2": -0.18}], "agreement": {"margin": 0.1, "all methods": {"on_each_member's_sign": {"agree": 2, "disagree": 0, "too_close_to_tell": 1}, "on_each_pair's_order": {"agree": 2, "disagree": 0, "too_close_to_tell": 1}}, "screened hybrid against HSE06": {"on_each_member's_sign": {"agree": 2, "disagree": 0, "too_close_to_tell": 1}, "on_each_pair's_order": {"agree": 2, "disagree": 0, "too_close_to_tell": 1}, "mean_difference": 0.03, "mean_absolute_difference_as_percent_of_the_mean_size": 3.5, "mean_absolute_difference_in_changes_between_members_as_percent_of_their_mean_size": 2.4}, "r²SCAN+rVV10 against HSE06": {"on_each_member's_sign": {"agree": 1, "disagree": 0, "too_close_to_tell": 1}, "on_each_pair's_order": {"agree": 1, "disagree": 0}, "mean_difference": 0.045, "mean_absolute_difference_as_percent_of_the_mean_size": 7.0, "mean_absolute_difference_in_changes_between_members_as_percent_of_their_mean_size": 6.0}, "rev-vdW-DF2 against HSE06": {"on_each_member's_sign": {"agree": 1, "disagree": 0, "too_close_to_tell": 1}, "on_each_pair's_order": {"agree": 1, "disagree": 0}, "mean_difference": -0.03, "mean_absolute_difference_as_percent_of_the_mean_size": 14.1, "mean_absolute_difference_in_changes_between_members_as_percent_of_their_mean_size": 15.5}}}, {"quantity": "the (0/-1) level, in eV above the middle of each method's own gap", "methods_and_checks": ["Plane-wave DFT, of single defects or pairs in free-standing monolayers, in cells of 72 to 252 sites at Γ, with no spin–orbit coupling. Each charge's lowest shape and spin was searched for, and charged cells are corrected to a lone defect. HSE06, r²SCAN+rVV10 and rev-vdW-DF2 are relaxed on their own lattices. The screened hybrid, whose exact exchange follows the sheet's screening, is a single point on HSE06's structure. X_Y is X on a site of Y, v a vacancy, ad an adatom and i an interstitial. The levels missed their lab check, by about 15% of the gap against 12 that were measured on substrates, and ordered those no better than chance. HSE06's type of doping was right in 24 of 26 cases. No formation energy was checked against a measurement."], "members": [{"member": "V_Mo–Cl_S", "note": "HSE06's gap is 2.22 eV.", "HSE06": 0.86, "screened hybrid": 1.04, "r²SCAN+rVV10": 1.08, "rev-vdW-DF2": 1.16}, {"member": "Nb_Mo–Cl_S", "note": "HSE06's gap is 2.22 eV.", "HSE06": 1.2, "screened hybrid": 1.21, "r²SCAN+rVV10": 1.14, "rev-vdW-DF2": 1.15}, {"member": "Re_Mo–Cl_S", "note": "HSE06's gap is 2.22 eV. At the charge -1 the carrier is lower when spread over the cell in r²SCAN+rVV10, where a higher state that holds it is counted.", "HSE06": 1.25, "screened hybrid": 1.24, "r²SCAN+rVV10": 1.23, "rev-vdW-DF2": 1.2}], "agreement": {"margin": 0.1, "all methods": {"on_each_member's_sign": {"agree": 3, "disagree": 0}, "on_each_pair's_order": {"agree": 0, "disagree": 0, "too_close_to_tell": 3}}, "screened hybrid against HSE06": {"on_each_member's_sign": {"agree": 3, "disagree": 0}, "on_each_pair's_order": {"agree": 2, "disagree": 0, "too_close_to_tell": 1}, "mean_difference": 0.06, "mean_absolute_difference_as_percent_of_the_mean_size": 6.0, "mean_absolute_difference_in_changes_between_members_as_percent_of_their_mean_size": 48.7}, "r²SCAN+rVV10 against HSE06": {"on_each_member's_sign": {"agree": 3, "disagree": 0}, "on_each_pair's_order": {"agree": 1, "disagree": 0, "too_close_to_tell": 2}, "mean_difference": 0.0467, "mean_absolute_difference_as_percent_of_the_mean_size": 9.1, "mean_absolute_difference_in_changes_between_members_as_percent_of_their_mean_size": 71.8}, "rev-vdW-DF2 against HSE06": {"on_each_member's_sign": {"agree": 3, "disagree": 0}, "on_each_pair's_order": {"agree": 0, "disagree": 0, "too_close_to_tell": 3}, "mean_difference": 0.0667, "mean_absolute_difference_as_percent_of_the_mean_size": 12.1, "mean_absolute_difference_in_changes_between_members_as_percent_of_their_mean_size": 89.7}}}]}